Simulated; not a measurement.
{"formula": "CaLa3Co", "space_group": "C2/m", "property": "orbital make-up of the electronic states", "method": {"name": "r²SCAN, with Löwdin's projections of the states", "program": "our DFT code", "known_error": "In our tests on 61 crystals, our DFT code and VASP agreed within 0.05 eV on a centre and 1 point on a share nine times in ten, but another choice of orbitals often changes a share by 10 to 60% of itself, and typically moves a centre by 0.1 eV, or by 0.3 for an early metal's d and 0.7 for a metal's p."}, "notes": ["Our DFT code projects the states on free atoms' orbitals, made orthogonal by Löwdin's method, and our own script averages over energy, so counts and shares are approximate.", "A shell's centre is the mean energy of the middle 80% of its filled states, over all its element's atoms, and its marks are the means around their 10% and 90% points. Its count includes its share of the bonds, so a formally empty shell has one too.", "Energies are from the Fermi level, and states are counted down to −12 eV, or −17 for La 5d. A shell may have gaps between its marks, so its centre is a mean and needn't be a level. Weight in a distant band can pull a mark far out, and the centre too.", "Densities of states are of both spins, and are converged to about 5%, except beside narrow peaks and in dips. Those at the Fermi level are averaged over about 0.1 eV, so beside a steep edge they take in its tail.", "The rest of the states lies in shells that aren't named, such as most elements' outer s, or in no orbital, as between the atoms. Most metals' empty p shells aren't projected on, so their neighbours' counts and shares take in part of that weight.", "The empty d shell of Ca is projected on for the shares, and not for the counts.", "The d shells of Ca and La are wide enough to take in part of the neighbours' states, so their weight in the filled states and at the Fermi level can be too high.", "The f shell of La is empty in the free atom, so its count is mixed in from other states, and its weight in the filled states and at the Fermi level depends much on the projection.", "The remaining notes are on the crystal's structure and ground state.", "r²SCAN puts the magnetic metals Cr, Fe and Co too low in energy beside many of their compounds, so one that has been made can seem unstable, most of all where that element is among its competing phases."], "caution": "The crystal's structure or ground state is in some doubt; see the notes after the results.", "values": {"filled_shells": {"La 5d": {"electrons_per_atom": 2.3, "centre_eV": -1.31, "lower_mark_eV": -2.5, "upper_mark_eV": -0.2}, "La 4f": {"electrons_per_atom": 0.2, "centre_eV": -1.4, "lower_mark_eV": -2.4, "upper_mark_eV": -0.2}, "Co 3d": {"electrons_per_atom": 7.9, "centre_eV": -1.92, "lower_mark_eV": -2.4, "upper_mark_eV": -1.3}}, "states_at_the_fermi_level_per_eV_per_atom": 1.04, "mean_states_per_eV_per_atom_in_ranges_from_the_fermi_level": {"−1.5 to 0 eV": 0.94, "−0.3 to 0 eV": 1.08, "0 to 0.3 eV": 1.05, "0 to 1.5 eV": 1.57}, "shares_at_the_fermi_level_percent": {"La 5d": 65, "Ca 3d": 9, "Co 3d": 5, "La 4f": 5, "the rest": 16}, "states_at_the_fermi_level_per_eV_per_atom_of_its_element": {"Ca 3d": 0.49, "La 5d": 1.12, "La 4f": 0.085, "Co 3d": 0.28}}, "structure": {"cell": {"a": 12.487, "b": 5.968, "c": 10.622, "beta": 116.22}, "sites": [["Ca", "4i", 0.121, 0, 0.4325], ["La", "4i", 0.151, 0, 0.9551], ["La", "4i", 0.3823, 0, 0.3299], ["La", "4i", 0.3941, 0, 0.8192], ["Co", "4i", 0.3884, 0, 0.0908]], "relaxed_in": "r²SCAN", "starting_structure": "a calculated one from the Alexandria database"}, "ground_state": {"method": "r²SCAN", "program": "our DFT code", "energy_above_hull_meV_per_atom": 83, "magnetic_order": "ferromagnetic"}, "notes_on_the_results": {"notes": ["Within 1.5 eV of the Fermi level the density of states, per eV and atom and averaged over about 0.1 eV, is highest (2.26) at the upper end of that range. Within 1.5 eV of the Fermi level it is lowest (0.77) at −1.40 eV.", "The remaining notes are on the crystal's structure and ground state.", "DFT often gives a metal weak moments that the real one lacks, so this one's may not be real."]}, "run_times": {"this_property": ["Our DFT code, r²SCAN single point with density of states, 2 runs (10 atoms, 7×7×7 k-mesh, 13×13×13 k-mesh for the density of states, spin-polarised): 6.1 to 6.6 min each on 16 vCPUs (Intel Xeon).", "Of these, the runs added for the analysis of the shells (methods run: r²SCAN) used 1.8 vCPU-hours.", "Of these, the runs added for the analysis of the Fermi level (methods run: r²SCAN) used 98 vCPU-minutes.", "A calculation may also rest on runs that weren't added for it."]}}